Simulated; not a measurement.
{"material": "amorphous Hf₆₈Zr₁₉Ti₇Sr₆ oxide", "family": "amorphous high-κ oxides", "design": {"base": "Hf", "second": "Zr", "second_percent": 19, "third": "Sr", "third_percent": 6, "fourth": "Ti", "fourth_percent": 7, "nitrogen": 0}, "nominal_atomic_percent": {"Hf": 23.13, "O": 65.99, "Sr": 2.04, "Ti": 2.38, "Zr": 6.46}, "method": "One cell of this glass, which learned potentials quenched from the melt and DFT then relaxed. One cell's values scatter about the glass's. Springs kept the hot anions from pairing. So fast a quench leaves more disorder than a real glass has, and the composition may really crystallise or unmix. VASP then calculated the cells in r²SCAN+rVV10 at one k-point, without spin. A cell counts as relaxed if no force is over 0.15 eV/Å. A learned potential proposes how the ions follow a strain or a field, and directions in which it slides are pinned. That can leave one cell's modulus a fifth too high. The moduli are Voigt's averages, an upper bound. Neighbours are counted within 1.32 times the cation's usual distance to its three nearest anions, and their means are over the cations. The mean bond length averages each kind of bond's median. The formation energy is from the elements' crystals and molecules, whose runs had their own cutoff and k-meshes, with no correction. The electrons' responses are plain r²SCAN's. The spectrum is of independent electrons on a finer mesh, with the empty bands raised by HSE06's shift. Tauc's line is fitted where α is 30,000 to 200,000 per cm, and no gap is given where it ends well below the cells' lowest transitions. The index is at 633 nm, from ε∞ in a finite field, with that spectrum's dispersion.", "check_against_measurements": {"summary": "Against measurements on dense films and bulk glasses of oxides and oxynitrides, this method's mean error, and its root-mean-square error in a change, were: density 1% low and 5% (45 cases); Young's modulus 18% low and 21% (29 cases); index 1% high and 3% (34 cases); dielectric constant κ 3% low and 37% (76 cases); Tauc gap 13% low and 23% (31 cases, and 1 with no value). Over amorphous materials of all sorts, they were 1% high and 2% for 50 bond lengths, and 1% high and 13% for 53 coordination numbers. No formation energy or thermal conductivity was compared.", "properties": {"density": {"bar": "met", "least_change_taken_as_resolved": "12%"}, "Young's modulus": {"bar": "missed, with an error in a change of 21% (23% among films), against a bar of 11% and 64% for predicting no change", "least_change_taken_as_resolved": "26%"}, "refractive index": {"bar": "missed, with an error in a change of 4.1% among films, against a bar of 3.5% and 19% for predicting no change", "least_change_taken_as_resolved": "7%"}, "dielectric constant κ": {"bar": "missed, with an error in a change of 37% (45% among films), against a bar of 15% and 90% for predicting no change", "least_change_taken_as_resolved": "57%"}, "Tauc gap": {"bar": "missed, with an error in a change of 23%, against a bar of 9% and 39% for predicting no change", "least_change_taken_as_resolved": "26%"}, "mean bond length": {"bar": "missed, with an error in a change of 2.7% among films, against a bar of 2% and 22% for predicting no change", "least_change_taken_as_resolved": "4%"}, "mean coordination number": {"bar": "missed, with an error in a change of 13% (15% among films), against a bar of 10% and 69% for predicting no change", "least_change_taken_as_resolved": "17%"}}}, "atoms_in_the_cell": {"Hf": 23, "O": 66, "Sr": 2, "Ti": 3, "Zr": 6}, "density_g_per_cm3": 7.972, "youngs_modulus_gpa": 131.015, "mean_coordination": 6.265, "mean_bond_length_angstrom": 2.117, "formation_energy_ev_per_atom": -3.675, "static_dielectric_constant": 22.986, "refractive_index": 2.105, "tauc_gap_ev": 4.824, "bulk_modulus_gpa": 141.409, "shear_modulus_gpa": 48.683, "electronic_dielectric_constant": 4.293, "hse06_gap_between_levels_at_gamma_ev": 4.889, "failures": [], "structure_from_the_learned_potential": {"cubic_cell_side_angstrom": 10.813, "positions_angstrom": {"Hf": [[2.262, 7.157, 7.079], [2.086, 10.447, 8.877], [9.492, 3.423, 9.913], [10.394, 5.402, 1.523], [1.288, 1.797, 0.945], [3.673, 2.521, 8.97], [4.634, 5.354, 9.785], [6.564, 3.38, 0.888], [3.224, 4.167, 2.627], [3.99, 3.907, 5.787], [1.705, 10.131, 5.755], [7.898, 6.168, 9.494], [5.384, 6.892, 6.372], [7.954, 5.29, 4.005], [6.381, 0.71, 9.685], [7.91, 8.968, 7.21], [6.503, 9.151, 4.153], [8.086, 9.021, 1.258], [9.655, 0.223, 9.618], [4.788, 8.584, 9.316], [6.346, 2.204, 3.891], [1.264, 5.479, 9.679], [5.249, 0.332, 6.464]], "O": [[8.388, 9.277, 3.365], [6.744, 6.638, 3.175], [3.698, 6.157, 3.119], [0.885, 6.046, 5.782], [3.552, 8.496, 2.041], [0.313, 2.046, 2.706], [10.131, 8.978, 1.488], [9.235, 5.343, 5.643], [0.486, 3.866, 0.337], [7.02, 3.933, 2.885], [0.436, 9.95, 9.982], [2.367, 3.861, 4.587], [7.151, 10.32, 5.845], [10.035, 1.6, 0.39], [7.049, 7.789, 5.706], [9.625, 4.102, 3.265], [4.88, 7.161, 10.747], [0.213, 10.25, 4.442], [5.253, 10.109, 10.544], [2.719, 3.009, 7.169], [2.867, 8.987, 10.01], [1.89, 1.608, 9.632], [2.981, 2.481, 1.652], [5.637, 0.214, 4.126], [8.244, 4.31, 8.384], [10.795, 2.855, 5.692], [0.552, 6.688, 8.151], [9.787, 8.144, 5.753], [1.222, 4.969, 2.662], [9.677, 5.589, 10.279], [9.212, 10.255, 7.829], [7.709, 2.86, 5.397], [6.183, 8.971, 2.095], [5.124, 2.224, 10.305], [1.054, 0.575, 7.23], [4.666, 3.478, 3.854], [3.999, 0.502, 8.28], [4.758, 8.107, 4.503], [0.263, 4.109, 8.587], [3.63, 5.883, 6.127], [8.348, 1.452, 3.207], [1.248, 8.027, 2.848], [9.489, 6.561, 3.029], [3.012, 6.378, 8.87], [6.131, 4.998, 5.837], [8.008, 10.365, 10.569], [6.557, 4.885, 10.271], [8.717, 3.867, 1.016], [1.649, 9.06, 7.498], [6.579, 1.484, 7.824], [2.176, 8.23, 5.226], [4.158, 8.272, 7.326], [7.672, 2.21, 10.282], [4.764, 4.821, 1.185], [3.472, 0.058, 5.58], [6.315, 9.664, 8.254], [7.712, 7.429, 0.232], [8.685, 7.215, 7.962], [1.87, 10.722, 1.306], [0.987, 6.693, 0.473], [5.989, 1.796, 1.928], [4.964, 3.989, 8.083], [9.839, 1.902, 8.528], [5.242, 2.245, 5.91], [5.958, 6.746, 8.414], [2.959, 4.163, 9.968]], "Sr": [[9.267, 0.888, 5.455], [4.306, 0.103, 1.854]], "Ti": [[3.003, 7.752, 3.63], [10.048, 6.613, 6.681], [9.446, 2.42, 2.233]], "Zr": [[6.905, 3.435, 7.133], [1.385, 8.799, 0.897], [5.221, 7.003, 1.937], [0.416, 4.48, 4.564], [0.738, 2.552, 7.445], [10.253, 8.519, 3.676]]}}, "structure_relaxed_by_dft": {"cubic_cell_side_angstrom": 10.788, "positions_angstrom": {"Hf": [[2.267, 7.151, 7.059], [2.067, 10.431, 8.847], [9.461, 3.427, 9.88], [10.335, 5.384, 1.527], [1.279, 1.814, 0.929], [3.659, 2.517, 8.948], [4.633, 5.34, 9.761], [6.534, 3.36, 0.874], [3.205, 4.151, 2.619], [3.976, 3.883, 5.758], [1.701, 10.124, 5.729], [7.868, 6.167, 9.466], [5.371, 6.887, 6.337], [7.863, 5.167, 4.099], [6.35, 0.702, 9.663], [7.902, 8.969, 7.203], [6.496, 9.119, 4.148], [8.056, 9.012, 1.26], [9.617, 0.246, 9.599], [4.764, 8.554, 9.301], [6.325, 2.161, 3.854], [1.262, 5.48, 9.669], [5.25, 0.321, 6.456]], "O": [[8.368, 9.244, 3.356], [6.753, 6.564, 3.193], [3.691, 6.121, 3.107], [0.895, 6.056, 5.774], [3.56, 8.468, 2.045], [0.305, 2.058, 2.698], [10.092, 8.942, 1.474], [9.237, 5.332, 5.656], [0.489, 3.862, 0.318], [6.976, 3.886, 2.848], [0.418, 9.933, 9.947], [2.353, 3.866, 4.574], [7.147, 10.31, 5.828], [10.013, 1.598, 0.386], [7.045, 7.789, 5.707], [9.558, 4.068, 3.281], [4.869, 7.138, 10.737], [0.199, 10.23, 4.432], [5.229, 10.078, 10.535], [2.729, 2.985, 7.142], [2.849, 8.969, 9.981], [1.872, 1.625, 9.597], [2.986, 2.467, 1.63], [5.614, 0.193, 4.121], [8.216, 4.322, 8.359], [10.782, 2.866, 5.676], [0.562, 6.701, 8.145], [9.762, 8.144, 5.761], [1.204, 4.937, 2.644], [9.64, 5.583, 10.266], [9.202, 10.263, 7.802], [7.692, 2.947, 5.329], [6.164, 8.923, 2.102], [5.119, 2.25, 10.273], [1.044, 0.578, 7.209], [4.647, 3.438, 3.835], [4.009, 0.507, 8.286], [4.768, 8.048, 4.486], [0.256, 4.135, 8.552], [3.63, 5.856, 6.118], [8.324, 1.411, 3.236], [1.25, 8.02, 2.833], [9.525, 6.522, 3.077], [3.022, 6.385, 8.856], [6.165, 5.012, 5.785], [7.979, 10.342, 10.54], [6.554, 4.866, 10.249], [8.702, 3.845, 1.015], [1.655, 9.048, 7.47], [6.597, 1.471, 7.797], [2.196, 8.231, 5.21], [4.166, 8.272, 7.294], [7.667, 2.193, 10.235], [4.754, 4.787, 1.179], [3.464, 0.093, 5.577], [6.3, 9.65, 8.245], [7.681, 7.412, 0.246], [8.676, 7.23, 7.961], [1.846, 10.705, 1.281], [0.973, 6.678, 0.485], [6.003, 1.727, 1.89], [4.97, 3.984, 8.044], [9.826, 1.917, 8.496], [5.266, 2.24, 5.894], [5.945, 6.731, 8.399], [2.95, 4.158, 9.935]], "Sr": [[9.267, 0.907, 5.469], [4.271, 0.087, 1.862]], "Ti": [[2.981, 7.722, 3.604], [10.032, 6.612, 6.686], [9.405, 2.395, 2.243]], "Zr": [[6.883, 3.422, 7.121], [1.357, 8.78, 0.87], [5.233, 6.966, 1.951], [0.39, 4.498, 4.545], [0.743, 2.567, 7.437], [10.22, 8.473, 3.675]]}}, "run_times": ["melt and quench on the learned potential PET-MAD-S 1.6 (with VASP's single points, to correct its pressure), 6 runs (97 to 100 atoms): 6,597 to 13,693 s each on 4 vCPUs (AMD EPYC).", "r²SCAN+rVV10 relaxation in VASP, 6 runs (97 to 100 atoms): 328 to 9,647 s each on 16 vCPUs (AMD EPYC, Intel Xeon).", "r²SCAN response to a field in VASP, 4 runs (97 to 100 atoms): 1,720 to 2,522 s each on 16 vCPUs (AMD EPYC).", "r²SCAN+rVV10 force constants in VASP, 4 runs (97 to 100 atoms): 909 to 2,985 s each on 16 vCPUs (AMD EPYC).", "r²SCAN+rVV10 elastic constants in VASP, 6 runs (97 to 100 atoms): 1,239 to 1,744 s each on 16 vCPUs (AMD EPYC, Intel Xeon).", "HSE06 levels in VASP, 4 runs (97 to 100 atoms): 258 to 349 s each on 16 vCPUs (AMD EPYC, Intel Xeon).", "r²SCAN optical spectrum in VASP, 4 runs (97 to 100 atoms): 726 to 1,296 s each on 16 vCPUs (AMD EPYC)."]}